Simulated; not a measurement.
{"formula": "Sc12Co6In", "space_group": "Im-3", "property": "electric field gradients and quadrupole couplings", "method": {"name": "r²SCAN", "program": "dft", "known_error": "In our tests on 74 crystals, none a known magnet or with a U, 83 quadrupole couplings lay typically 10% from the measured ones, but small ones can be far off, and in four salts with nearly degenerate d orbitals Fe's Mössbauer splittings were mostly 1.6 to 3 times too large."}, "notes": ["The gradients are for atoms at rest. Vzz is the tensor's principal value of largest size. A coupling is the size of eQVzz/h, for the isotope's tabulated quadrupole moment Q (Stone, IAEA, INDC(NDS)-0833, 2021).", "Spin–orbit coupling is left out, which can move the gradients at and beside In. In our tests it moved some heavy elements' by next to nothing, and Bi's in Bi₂Se₃ by over half.", "The gradients are those of the magnetic state, whose order, uneven filling of the orbitals or slight distortion can give a site a gradient or an asymmetry that the structure's symmetry forbids. Where it makes a site's atoms differ, the largest is given. An NQR line leaves out the hyperfine field of that order, which would split it.", "The remaining notes are on the crystal's structure and ground state.", "r²SCAN puts the magnetic metals Cr, Fe and Co too low in energy beside many of their compounds, so one that has been made can seem unstable, most of all where that element is among its competing phases.", "r²SCAN can give a metal moments that are too large, or that the real one lacks, and can choose the wrong order."], "caution": "Some of these results are doubtful; see the notes after them.", "values": {"sites": {"Sc": {"Vzz_1e21_V_per_m2": 1.83, "asymmetry": 0.89, "Vzz_axis": "along ⟨100⟩", "isotope": "45Sc", "quadrupole_coupling_size_MHz": 9.72, "highest_NQR_line_MHz": 1.91}, "Co": {"Vzz_1e21_V_per_m2": 5.54, "asymmetry": 0.75, "isotope": "59Co", "quadrupole_coupling_size_MHz": 56.2, "highest_NQR_line_MHz": 11.3}, "In": {"Vzz_1e21_V_per_m2": 0.0}}}, "structure": {"cell": {"a": 8.994}, "sites": [["Sc", "24g", 0, 0.1953, 0.2966], ["Co", "12e", 0.1191, 0, 0.5], ["In", "2a", 0, 0, 0]], "relaxed_in": "r²SCAN", "starting_structure": "a calculated one from the Alexandria database"}, "ground_state": {"method": "r²SCAN", "program": "dft", "energy_above_hull_meV_per_atom": 47, "magnetic_order": "ferrimagnetic"}, "notes_on_the_results": {"notes": ["At Co, a coarser mesh of k-points may change the gradient by up to a quarter, or by 0.04 × 10²¹ V/m² where it is small.", "Where the asymmetry is near 1, Vzz's sign and axis say little."]}, "run_times": {"this_property": ["r²SCAN single point with electric field gradients, 2 runs (19 atoms, spin-polarised): 52 s (256 k-points) and 1.9 min (8×8×8 k-mesh) on 16 vCPUs."]}}